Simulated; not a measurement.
{"formula": "Pd2MnAl", "space_group": "Fm-3m", "property": "Bader charges", "method": {"name": "r²SCAN, with Bader's analysis of the density", "program": "our DFT code", "known_error": "In our tests on over 100 crystals, our DFT code's and VASP's mean charges of an element differed by 0.01 e in the median, and by about 0.3 e at most, in perchlorates, where our DFT code's match a calculation with all the electrons."}, "notes": ["A Bader charge is not an oxidation state: in a salt it's usually smaller, and in an alloy it also counts how the atoms share the space.", "Our own script averages the atoms' charges, and gives any maximum of the density on a bond between two like atoms of a non-metal or metalloid to those atoms.", "Electrons between the atoms, as in an electride, count as an atom's unless the density has a maximum there.", "The remaining notes are on the crystal's structure and ground state.", "r²SCAN can give a metal moments that are too large, or that the real one lacks, and can choose the wrong order."], "caution": "The crystal's structure or ground state is in some doubt; see the notes after the results.", "structure": {"cell": {"a": 6.151}, "sites": [["Pd", "8c", 0.25, 0.25, 0.25], ["Mn", "4a", 0, 0, 0], ["Al", "4b", 0.5, 0.5, 0.5]], "relaxed_in": "r²SCAN", "starting_structure": "a calculated one from the Materials Project"}, "values": {"mean_charges_e": {"Pd": -1.27, "Mn": 0.87, "Al": 1.67}, "mean_basin_volumes_Å3": {"Pd": 19.9, "Mn": 10.8, "Al": 7.5}}, "ground_state": {"method": "r²SCAN", "program": "our DFT code", "energy_above_hull_meV_per_atom": 17, "magnetic_order": "ferromagnetic", "kind_of_order_is_decided_in_this_method": false}, "notes_on_the_results": {"notes": ["The remaining notes are on the crystal's structure and ground state.", "The magnetic order is undecided, since the lowest states are too close to rank with confidence."]}, "run_times": {"this_property": ["Our DFT code, r²SCAN single point with Bader charges (4 atoms, 16×16×16 k-mesh, spin-polarised): 33 s on 4 vCPUs (Intel Xeon)."]}}